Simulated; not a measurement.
{"formula": "ThCd3", "space_group": "P6_3/mmc", "property": "electric field gradients and quadrupole couplings", "method": {"name": "r²SCAN", "program": "dft", "known_error": "In our tests on 74 crystals, 83 quadrupole couplings of various elements lay typically 10% from the measured ones, and within 25% four times in five, though small ones can be far off."}, "notes": ["The gradients are for atoms at rest. Vzz is the tensor's principal value of largest size. A coupling is the size of eQVzz/h, for the isotope's tabulated quadrupole moment Q (Stone, IAEA, INDC(NDS)-0833, 2021).", "Spin–orbit coupling is left out, which can move the gradients at and beside Th. In our tests it moved some heavy elements' by next to nothing, and Bi's in Bi₂Se₃ by over half.", "We haven't compared a gradient at Th with measurement, so the known error doesn't cover it."], "caution": "Some of these results are doubtful; see the notes after them.", "values": {"sites": {"Th": {"Vzz_1e21_V_per_m2": 12.6, "asymmetry": 0.0, "Vzz_axis": "along c", "isotope": "229Th", "quadrupole_coupling_size_MHz": 944, "highest_NQR_line_MHz": 283}, "Cd": {"Vzz_1e21_V_per_m2": 7.85, "asymmetry": 0.73}}}, "structure": {"cell": {"a": 6.82, "c": 4.934}, "sites": [["Th", "2c", "1/3", "2/3", 0.25], ["Cd", "6h", 0.845, 0.69, 0.25]], "relaxed_in": "r²SCAN", "starting_structure": "a calculated one from the Materials Project"}, "ground_state": {"method": "r²SCAN", "program": "dft", "energy_above_hull_meV_per_atom": 3, "magnetic_order": "none"}, "notes_on_the_results": {"notes": ["At Cd, a coarser mesh of k-points may change the gradient by up to a quarter, or by 0.04 × 10²¹ V/m² where it is small."]}, "run_times": {"this_property": ["r²SCAN single point with electric field gradients (8 atoms, 2,448 k-points): 14 s on 16 vCPUs (AMD EPYC).", "r²SCAN single point with electric field gradients (8 atoms, 1,300 k-points): 24 s on 4 vCPUs (AMD EPYC).", "Together these used 5.3 vCPU-minutes."]}}